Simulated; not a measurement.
{"formula": "YRhIrB2", "space_group": "I-4m2", "property": "orbital make-up of the electronic states", "method": {"name": "r²SCAN, with Löwdin's projections of the states", "program": "our DFT code", "known_error": "In our tests on 61 crystals, our DFT code and VASP agreed within 0.05 eV on a centre and 1 point on a share nine times in ten, but another choice of orbitals often changes a share by 10 to 60% of itself, and typically moves a centre by 0.1 eV, or by 0.3 for an early metal's d and 0.7 for a metal's p."}, "notes": ["Our DFT code projects the states on free atoms' orbitals, made orthogonal by Löwdin's method, and our own script averages over energy, so counts and shares are approximate.", "A shell's centre is the mean energy of the middle 80% of its filled states, over all its element's atoms, and its marks are the means around their 10% and 90% points. Its count includes its share of the bonds, so a formally empty shell has one too.", "Energies are from the Fermi level, and states are counted down to −12 eV, or −17 for Y 4d and B 2p. A shell may have gaps between its marks, so its centre is a mean and needn't be a level. Weight in a distant band can pull a mark far out, and the centre too.", "Densities of states are of both spins, and are converged to about 5%, except beside narrow peaks and in dips. Those at the Fermi level are averaged over about 0.1 eV, so beside a steep edge they take in its tail.", "The rest of the states lies in shells that aren't named, such as most elements' outer s, or in no orbital, as between the atoms. Most metals' empty p shells aren't projected on, so their neighbours' counts and shares take in part of that weight.", "The d shell of Y is wide enough to take in part of the neighbours' states, so its weight in the filled states and at the Fermi level can be too high.", "These states are calculated without spin–orbit coupling, which would split Ir 5d."], "structure": {"cell": {"a": 3.833, "c": 9.445}, "sites": [["Y", "2a", 0, 0, 0], ["Rh", "2c", 0, 0.5, 0.25], ["Ir", "2d", 0, 0.5, 0.75], ["B", "4e", 0, 0, 0.3541]], "relaxed_in": "r²SCAN", "starting_structure": "a calculated one from the Alexandria database"}, "values": {"filled_shells": {"Y 4d": {"electrons_per_atom": 1.9, "centre_eV": -3.25, "lower_mark_eV": -8.0, "upper_mark_eV": -0.4}, "Rh 4d": {"electrons_per_atom": 8.1, "centre_eV": -3.77, "lower_mark_eV": -6.8, "upper_mark_eV": -1.6}, "Ir 5d": {"electrons_per_atom": 7.8, "centre_eV": -4.03, "lower_mark_eV": -7.0, "upper_mark_eV": -1.6}, "B 2p": {"electrons_per_atom": 2.5, "centre_eV": -4.08, "lower_mark_eV": -6.7, "upper_mark_eV": -1.2}}, "states_at_the_fermi_level_per_eV_per_atom": 0.25, "mean_states_per_eV_per_atom_in_ranges_from_the_fermi_level": {"−1.5 to 0 eV": 0.34, "−0.3 to 0 eV": 0.29, "0 to 0.3 eV": 0.25, "0 to 1.5 eV": 0.31}, "shares_at_the_fermi_level_percent": {"Y 4d": 28, "B 2p": 28, "Ir 5d": 16, "Rh 4d": 15, "the rest": 13}, "states_at_the_fermi_level_per_eV_per_atom_of_its_element": {"Y 4d": 0.35, "Rh 4d": 0.19, "Ir 5d": 0.2, "B 2p": 0.17}}, "ground_state": {"method": "r²SCAN", "program": "our DFT code", "energy_above_hull_meV_per_atom": 54, "magnetic_order": "none"}, "notes_on_the_results": {"notes": ["Within 1.5 eV of the Fermi level the density of states, per eV and atom and averaged over about 0.1 eV, is highest (0.78) at the lower end of that range. Within 1.5 eV of the Fermi level it is lowest (0.18) at −0.70 eV."]}, "run_times": {"this_property": ["Our DFT code, r²SCAN single point with density of states (5 atoms, 10×10×10 k-mesh, 19×19×19 k-mesh for the density of states): 55 s on 4 vCPUs (Intel Xeon)."]}}